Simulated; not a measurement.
{"formula": "La6Ir3Cu", "space_group": "P2_1/m", "property": "electric field gradients and quadrupole couplings", "method": {"name": "r²SCAN", "program": "dft", "known_error": "These runs use's own PAW data, which differ from the ground state's."}, "notes": ["The gradients are for atoms at rest. Vzz is the tensor's principal value of largest size. A coupling is the size of eQVzz/h, for the isotope's tabulated quadrupole moment Q (Stone, IAEA, INDC(NDS)-0833, 2021). A site's number counts its element's sites in the structure's order.", "Spin–orbit coupling is left out, which can move the gradients at and beside Ir. In our tests it moved some heavy elements' by next to nothing, and Bi's in Bi₂Se₃ by over half."], "caution": "Some of these results are doubtful; see the notes after them.", "values": {"sites": {"La1": {"Vzz_1e21_V_per_m2": 8.56, "asymmetry": 0.27, "isotope": "139La", "quadrupole_coupling_size_MHz": 42.7, "highest_NQR_line_MHz": 9.07}, "La2": {"Vzz_1e21_V_per_m2": 7.85, "asymmetry": 0.12, "isotope": "139La", "quadrupole_coupling_size_MHz": 39.1, "highest_NQR_line_MHz": 8.36}, "La3": {"Vzz_1e21_V_per_m2": 6.77, "asymmetry": 0.48, "isotope": "139La", "quadrupole_coupling_size_MHz": 33.7, "highest_NQR_line_MHz": 7.05}, "La4": {"Vzz_1e21_V_per_m2": 3.82, "asymmetry": 0.58, "isotope": "139La", "quadrupole_coupling_size_MHz": 19.0, "highest_NQR_line_MHz": 3.93}, "La5": {"Vzz_1e21_V_per_m2": 6.82, "asymmetry": 0.54, "isotope": "139La", "quadrupole_coupling_size_MHz": 34.0, "highest_NQR_line_MHz": 7.06}, "La6": {"Vzz_1e21_V_per_m2": 1.72, "asymmetry": 0.67, "isotope": "139La", "quadrupole_coupling_size_MHz": 8.59, "highest_NQR_line_MHz": 1.75}, "Ir1": {"Vzz_1e21_V_per_m2": -19.0, "asymmetry": 0.31, "Vzz_axis": "at 75° to its shortest bond (to La)", "isotope": "191Ir", "quadrupole_coupling_size_MHz": 375, "highest_NQR_line_MHz": 191}, "Ir2": {"Vzz_1e21_V_per_m2": -9.99, "asymmetry": 0.85, "Vzz_axis": "at 78° to its shortest bond (to La)", "isotope": "191Ir", "quadrupole_coupling_size_MHz": 197, "highest_NQR_line_MHz": 110}, "Ir3": {"Vzz_1e21_V_per_m2": -11.7, "asymmetry": 0.26, "Vzz_axis": "at 57° to its shortest bond (to La)", "isotope": "191Ir", "quadrupole_coupling_size_MHz": 231, "highest_NQR_line_MHz": 117}, "Cu": {"Vzz_1e21_V_per_m2": -2.32, "asymmetry": 0.51, "isotope": "63Cu", "quadrupole_coupling_size_MHz": 12.3, "highest_NQR_line_MHz": 6.42}}}, "structure": {"cell": {"a": 12.13, "b": 4.251, "c": 12.285, "beta": 110.34}, "sites": [["La", "2e", 0.0486, 0.25, 0.3864], ["La", "2e", 0.2372, 0.25, 0.7766], ["La", "2e", 0.4075, 0.25, 0.5684], ["La", "2e", 0.4421, 0.25, 0.1023], ["La", "2e", 0.74, 0.25, 0.7314], ["La", "2e", 0.9054, 0.25, 0.0569], ["Ir", "2e", -0.0029, 0.25, 0.7864], ["Ir", "2e", 0.4215, 0.25, 0.3385], ["Ir", "2e", 0.6696, 0.25, 0.0571], ["Cu", "2e", 0.8007, 0.25, 0.4386]], "relaxed_in": "r²SCAN", "starting_structure": "a calculated one from the Alexandria database"}, "ground_state": {"method": "r²SCAN", "program": "dft", "energy_above_hull_meV_per_atom": 28, "magnetic_order": "none"}, "notes_on_the_results": {"notes": ["By Löwdin's projections in the DFT code, Ir1's d orbitals hold 8.10 electrons, and dxy + dx²−y² − (dxz + dyz)/2 − dz² is −0.02, with z along the axis of Vzz; Ir2's d orbitals hold 8.12 electrons, and dxy + dx²−y² − (dxz + dyz)/2 − dz² is +0.01, with z along the axis of Vzz; Ir3's d orbitals hold 8.15 electrons, and dxy + dx²−y² − (dxz + dyz)/2 − dz² is −0.03, with z along the axis of Vzz. These counts move charge from anions to cations, so they compare only between sites with like neighbours, and to about 0.03 electron. A positive imbalance makes Vzz more positive, but uneven p orbitals, which aren't counted, often outweigh it.", "The gradient at Ir1, Ir2 and Ir3 is less sure than the known error says.", "At La1, La2, La3, La4, La5, La6 and Cu, a coarser mesh of k-points may change the gradient by up to a quarter, or by 0.04 × 10²¹ V/m² where it is small.", "Where the asymmetry is near 1, Vzz's sign and axis say little."]}, "run_times": {"this_property": ["r²SCAN single point with electric field gradients (20 atoms, 360 k-points): 2.9 min on 16 vCPUs (Intel Xeon).", "r²SCAN single point with electric field gradients on a coarser k-mesh as a check (20 atoms, 144 k-points): 5.3 min on 4 vCPUs (Intel Xeon).", "r²SCAN single point (20 atoms, 144 k-points): 83 s on 16 vCPUs (Intel Xeon).", "Together these used 90 vCPU-minutes."]}}